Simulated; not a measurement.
{"material": "amorphous SiO₂/largely crystalline HfO₂ with an oxide layer of 75% Nb and 25% Th", "family": "dipole layers between amorphous silica and largely crystalline hafnia", "design": {"dopant": "Nb", "codopant": "Th", "share": 25}, "added_cations_1e14_per_cm2": {"Nb": 5.44, "Th": 1.81}, "method": "Learned potentials made this structure. NEP89 quenched the two films, and PET-MAD relaxed them, and then, with every mass set to 25 u, melted the middle of the stack at 5000 K, held it at 3200 K for 4.5 ps, cooled it to 1400 K in 9 ps and then to 100 K, and relaxed it. r²SCAN at 500 eV (PAW, Γ point, dipole correction) then relaxed it for up to 12 steps, towards 0.12 eV/Å. Atoms tagged 0 stayed where the potentials put them, and those tagged 2 moved as one body. The undoped stacks' and crystalline oxides' values were calculated beforehand in the DFT code, with the same PAW files. A threshold shift is the vacuum step of a blank, which is the same stack with a layer of HfO₂, less this stack's.", "check_against_measurements": "This method missed its check: for six elements, differences between mean shifts were 0.32 V off, where 0.25 was allowed and predicting no change gives 0.44. That supports a large change's direction, and not its size. The other quantities are unchecked. No measured shift was compared for Nb. No measured shift was compared for Th.", "limits": "There is no silicon channel, gate metal or fixed charge, and the layer was put at the interface by hand. The potentials have no explicit long-range electrostatics. PET-MAD's energies favour large dipoles more than r²SCAN's do, so it probably exaggerates differences between layers. The slab's free faces can set its gap. The melt's height is fixed by an assumed volume for each oxide, which the added thickness mostly repeats.", "note": "This is one small glass. Its step scatters from glass to glass by 0.6 to 1.2 V, depending on the layer, so only the mean of many is a prediction. A state's shares are as the DFT code divides it among the atoms, and another division would give other shares.", "zero_of_the_shifts": "The blank only adds HfO₂ to HfO₂, which should shift nothing, yet its vacuum step lies 0.26 ± 0.05 V from that of the stack with no layer, for an unknown cause. So the zero of these shifts is unsure by about that much, and those from the blank were mostly more negative than the measured ones. This layer's mean shift is negative from the blank and positive from the stack with no layer, so the calculation doesn't show which way it moves a threshold.", "threshold_shift_of_all_cells_V": {"mean": -0.131, "standard_error": 0.058, "cells": 126, "mean_from_the_stack_with_no_layer": 0.15}, "r2SCAN": {"vacuum_step_hafnia_less_silica_eV": -2.203, "slab_gap_eV": 3.719, "highest_filled_state_shares": {"Si": 0.02, "O": 0.95, "Hf": 0.0, "Nb": 0.01, "Th": 0.02}, "lowest_empty_state_shares": {"Si": 0.0, "O": 0.34, "Hf": 0.13, "Nb": 0.52, "Th": 0.0}, "threshold_shift_V": 0.723, "largest_force_left_eV_per_angstrom": 0.104, "dopants": {"Nb": {"effective_coordination_number": 4.42, "oxygen_bond_angstrom": 1.905, "share_of_its_oxygens_on_Si": 0.41, "share_of_its_oxygens_on_Hf": 0.52}, "Th": {"effective_coordination_number": 4.55, "oxygen_bond_angstrom": 2.256, "share_of_its_oxygens_on_Si": 0.25, "share_of_its_oxygens_on_Hf": 0.25}}, "Si_O_Si_bridges": 40, "oxygens_on_one_Si": 16, "O_O_bonds": 0}, "structure_from_the_learned_potentials": {"cell_angstrom": [10.5, 10.5, 30.0], "elements": "Si O Si O O O O O O Si O O Si O O O Si O O O Si O O O Si O O O O O Si O Si Si Si Si Si Si O O O O O Si Si O O O Si O O Si O Si Si O O Si O Si O O O O Si O O O O O Si O O Hf O O O O O O O O Hf Hf O Hf O O Hf O O O O O O O O O Hf Hf Hf Hf Hf Hf Hf O Hf O O O O O Hf Hf Hf Hf O O O Hf O O O Hf O O O Hf O O O O O Hf Hf O O O O Hf O Hf O O O Nb Nb Nb O O O O O Th O Nb O O Nb O Nb O O O O O O O O O Th", "tags": "001010011000010001111111000001010000111000110110110101100110010001101110211221221112112121212112221212111221111211212211222211222212122112121221111111111111111111111111111", "positions_angstrom": [[4.132, 8.754, 5.989], [2.688, 8.373, 5.287], [1.471, 8.818, 15.46], [7.721, 10.191, 6.35], [0.793, 8.118, 14.219], [3.812, 10.216, 6.596], [1.936, 1.716, 6.107], [3.791, 0.71, 14.491], [9.009, 9.976, 13.53], [5.612, 3.394, 6.7], [0.353, 2.418, 8.197], [10.269, 0.332, 6.703], [8.254, 7.881, 8.524], [9.396, 2.54, 10.388], [8.756, 3.938, 7.959], [3.432, 5.638, 8.407], [9.342, 2.672, 8.79], [1.416, 0.662, 10.26], [3.212, 9.566, 11.677], [4.891, 3.882, 10.863], [4.429, 2.627, 11.747], [5.97, 5.862, 9.6], [7.39, 4.028, 10.535], [1.69, 6.112, 10.181], [0.407, 1.832, 6.658], [3.043, 1.366, 8.376], [9.001, 9.326, 8.507], [4.945, 4.82, 6.277], [0.233, 7.231, 5.608], [9.121, 3.922, 12.692], [9.237, 6.753, 6.047], [3.398, 8.057, 9.657], [8.638, 3.799, 6.332], [2.546, 6.866, 9.032], [3.883, 5.871, 6.852], [1.753, 7.31, 6.134], [1.101, 4.716, 10.737], [4.648, 2.001, 14.001], [3.7, 1.646, 10.742], [9.83, 2.774, 5.831], [2.514, 5.866, 5.957], [5.71, 3.415, 8.305], [1.843, 3.386, 10.118], [0.068, 4.038, 13.47], [7.04, 8.724, 6.131], [4.585, 7.123, 11.827], [1.546, 0.473, 12.85], [8.46, 1.379, 8.312], [5.983, 4.258, 9.717], [0.601, 8.948, 11.367], [4.424, 7.41, 6.877], [8.886, 3.908, 11.099], [5.634, 8.903, 5.326], [4.164, 8.48, 11.012], [1.682, 10.113, 11.48], [9.16, 6.843, 7.67], [8.917, 5.226, 5.619], [2.401, 1.852, 9.788], [8.097, 7.531, 10.072], [3.354, 1.25, 6.808], [6.888, 8.104, 7.652], [9.987, 4.941, 10.446], [7.098, 3.296, 6.035], [4.581, 2.198, 6.296], [8.854, 0.055, 7.462], [3.097, 8.803, 15.524], [5.604, 1.899, 12.666], [1.863, 7.658, 7.754], [7.318, 4.712, 14.954], [5.72, 8.909, 10.666], [10.083, 4.732, 16.359], [8.114, 7.74, 5.384], [9.171, 1.563, 24.659], [7.196, 5.059, 19.348], [8.261, 6.829, 19.211], [6.362, 1.561, 24.709], [9.172, 5.066, 24.657], [3.027, 3.389, 18.813], [1.432, 3.312, 22.897], [3.927, 8.562, 24.66], [4.97, 1.32, 20.008], [8.217, 5.106, 21.117], [9.208, 10.37, 20.455], [10.466, 10.31, 24.286], [5.796, 3.754, 20.072], [3.93, 3.136, 20.586], [3.922, 1.568, 24.655], [8.3, 3.338, 19.115], [7.799, 1.563, 23.186], [0.674, 6.932, 19.212], [3.963, 6.811, 22.7], [5.019, 8.576, 17.783], [9.178, 8.564, 24.66], [0.987, 10.45, 15.5], [3.222, 6.646, 18.734], [3.919, 5.066, 24.66], [6.361, 5.061, 24.71], [3.957, 3.319, 22.7], [6.865, 8.46, 19.118], [5.216, 6.812, 24.286], [1.757, 5.169, 18.979], [2.551, 5.063, 23.184], [9.634, 6.852, 20.616], [4.048, 7.059, 20.585], [3.987, 2.825, 17.003], [6.682, 3.313, 22.896], [10.469, 6.812, 24.281], [3.903, 4.893, 16.838], [0.867, 4.634, 17.331], [2.754, 1.559, 21.128], [10.474, 4.982, 14.774], [9.208, 3.311, 22.702], [7.526, 6.597, 15.881], [9.574, 3.181, 20.677], [7.799, 5.063, 23.186], [3.67, 10.283, 20.521], [9.211, 10.311, 22.702], [1.112, 5.063, 24.707], [5.7, 6.564, 19.442], [6.765, 1.857, 19.361], [1.112, 1.561, 24.713], [6.368, 8.564, 24.711], [6.685, 10.311, 22.894], [5.211, 3.313, 24.284], [7.999, 8.582, 20.977], [4.23, 0.775, 17.224], [6.687, 6.814, 22.899], [5.219, 10.311, 24.284], [1.435, 10.313, 22.898], [3.962, 10.309, 22.703], [5.162, 8.861, 20.388], [9.212, 6.814, 22.7], [2.449, 2.493, 15.891], [2.554, 8.564, 23.186], [2.548, 1.563, 23.186], [10.435, 1.475, 20.418], [6.248, 2.607, 17.524], [1.438, 6.814, 22.892], [9.159, 3.37, 16.466], [10.462, 3.311, 24.286], [7.939, 1.618, 21.074], [7.804, 8.563, 23.187], [1.118, 8.561, 24.709], [6.512, 5.359, 17.429], [3.491, 2.868, 13.117], [4.838, 6.37, 17.375], [6.398, 7.106, 11.046], [1.799, 1.332, 14.487], [2.383, 9.949, 18.989], [7.745, 1.591, 15.086], [0.474, 2.574, 14.012], [9.146, 5.936, 16.819], [6.154, 9.925, 15.416], [8.428, 9.946, 15.594], [5.224, 2.82, 15.255], [7.332, 3.14, 15.911], [1.135, 4.628, 12.376], [9.955, 9.964, 18.48], [4.586, 9.713, 16.314], [7.563, 8.296, 17.184], [0.903, 8.858, 18.743], [7.463, 10.466, 19.101], [2.733, 8.48, 21.098], [0.014, 8.773, 20.634], [8.515, 7.833, 14.749], [5.43, 7.006, 15.773], [0.254, 4.788, 20.346], [0.983, 8.283, 16.919], [7.466, 6.834, 12.466], [3.058, 5.095, 20.919], [9.587, 8.093, 12.704]]}, "structure_after_r2SCAN": {"cell_angstrom": [10.5, 10.5, 30.0], "elements": "Si O Si O O O O O O Si O O Si O O O Si O O O Si O O O Si O O O O O Si O Si Si Si Si Si Si O O O O O Si Si O O O Si O O Si O Si Si O O Si O Si O O O O Si O O O O O Si O O Hf O O O O O O O O Hf Hf O Hf O O Hf O O O O O O O O O Hf Hf Hf Hf Hf Hf Hf O Hf O O O O O Hf Hf Hf Hf O O O Hf O O O Hf O O O Hf O O O O O Hf Hf O O O O Hf O Hf O O O Nb Nb Nb O O O O O Th O Nb O O Nb O Nb O O O O O O O O O Th", "tags": "001010011000010001111111000001010000111000110110110101100110010001101110211221221112112121212112221212111221111211212211222211222212122112121221111111111111111111111111111", "positions_angstrom": [[4.132, 8.754, 5.989], [2.688, 8.373, 5.287], [1.119, 9.041, 15.619], [7.721, 10.191, 6.35], [0.359, 8.283, 14.455], [3.812, 10.216, 6.596], [1.936, 1.716, 6.107], [3.589, 0.935, 14.58], [8.858, 10.281, 13.508], [5.612, 3.394, 6.7], [0.353, 2.418, 8.197], [10.269, 0.332, 6.703], [8.254, 7.881, 8.524], [9.336, 2.548, 10.397], [8.756, 3.938, 7.959], [3.432, 5.638, 8.407], [9.342, 2.672, 8.79], [1.456, 0.646, 10.329], [3.184, 9.519, 11.766], [4.891, 3.916, 10.864], [4.39, 2.7, 11.775], [5.926, 5.876, 9.522], [7.37, 4.105, 10.516], [1.691, 6.102, 10.169], [0.407, 1.832, 6.658], [3.043, 1.366, 8.376], [9.001, 9.326, 8.507], [4.945, 4.82, 6.277], [0.233, 7.231, 5.608], [9.037, 4.061, 12.66], [9.237, 6.753, 6.047], [3.374, 8.065, 9.682], [8.638, 3.799, 6.332], [2.546, 6.866, 9.032], [3.883, 5.871, 6.852], [1.753, 7.31, 6.134], [1.095, 4.716, 10.728], [4.456, 2.218, 14.068], [3.736, 1.658, 10.773], [9.83, 2.774, 5.831], [2.514, 5.866, 5.957], [5.71, 3.415, 8.305], [1.844, 3.364, 10.158], [-0.025, 4.154, 13.443], [7.04, 8.724, 6.131], [4.552, 7.066, 11.819], [1.495, 0.462, 12.946], [8.46, 1.379, 8.312], [5.962, 4.278, 9.692], [0.551, 8.963, 11.485], [4.424, 7.41, 6.877], [8.862, 3.952, 11.061], [5.634, 8.903, 5.326], [4.135, 8.452, 11.051], [1.668, 10.104, 11.568], [9.16, 6.843, 7.67], [8.917, 5.226, 5.619], [2.43, 1.833, 9.814], [8.056, 7.545, 10.072], [3.354, 1.25, 6.808], [6.888, 8.104, 7.652], [9.996, 4.917, 10.377], [7.098, 3.296, 6.035], [4.581, 2.198, 6.296], [8.854, 0.055, 7.462], [2.749, 9.064, 15.611], [5.502, 2.024, 12.813], [1.863, 7.658, 7.754], [6.989, 5.031, 15.005], [5.694, 8.878, 10.717], [9.872, 5.055, 16.331], [8.114, 7.74, 5.384], [8.887, 1.846, 24.766], [6.892, 5.331, 19.454], [8.002, 7.081, 19.265], [6.078, 1.844, 24.816], [8.888, 5.349, 24.763], [2.734, 3.67, 18.895], [1.148, 3.595, 23.004], [3.644, 8.845, 24.767], [4.661, 1.61, 20.073], [7.926, 5.395, 21.217], [8.903, 10.656, 20.568], [10.182, 10.593, 24.392], [5.499, 4.03, 20.196], [3.626, 3.423, 20.669], [3.638, 1.851, 24.762], [7.994, 3.609, 19.213], [7.516, 1.846, 23.293], [0.412, 7.218, 19.384], [3.68, 7.094, 22.807], [4.754, 8.824, 17.846], [8.894, 8.847, 24.766], [0.636, 10.664, 15.584], [2.95, 6.915, 18.819], [3.636, 5.349, 24.767], [6.077, 5.344, 24.817], [3.673, 3.602, 22.807], [6.592, 8.732, 19.149], [4.932, 7.095, 24.393], [1.465, 5.448, 19.059], [2.267, 5.347, 23.291], [9.322, 7.147, 20.715], [3.755, 7.344, 20.668], [3.685, 3.055, 17.064], [6.398, 3.596, 23.003], [10.185, 7.096, 24.388], [3.674, 5.13, 16.931], [0.6, 4.981, 17.383], [2.474, 1.843, 21.242], [10.378, 5.07, 14.762], [8.924, 3.594, 22.809], [7.241, 6.933, 15.904], [9.266, 3.459, 20.777], [7.515, 5.346, 23.292], [3.402, 10.572, 20.624], [8.927, 10.594, 22.809], [0.829, 5.346, 24.814], [5.417, 6.832, 19.543], [6.461, 2.132, 19.437], [0.828, 1.844, 24.82], [6.085, 8.847, 24.818], [6.402, 10.595, 23.0], [4.928, 3.596, 24.39], [7.714, 8.834, 21.063], [3.981, 1.009, 17.292], [6.403, 7.097, 23.006], [4.935, 10.594, 24.391], [1.152, 10.596, 23.004], [3.678, 10.592, 22.81], [4.869, 9.138, 20.448], [8.928, 7.097, 22.806], [2.176, 2.68, 15.922], [2.271, 8.847, 23.293], [2.264, 1.846, 23.293], [10.128, 1.751, 20.596], [5.941, 2.933, 17.63], [1.154, 7.097, 22.998], [8.851, 3.781, 16.577], [10.178, 3.594, 24.393], [7.616, 1.9, 21.177], [7.52, 8.846, 23.294], [0.835, 8.844, 24.816], [6.309, 5.678, 17.506], [3.374, 3.027, 13.071], [4.572, 6.626, 17.456], [6.356, 7.05, 11.026], [1.589, 1.439, 14.539], [2.129, 10.256, 19.095], [7.479, 1.954, 15.186], [0.312, 2.649, 13.933], [9.004, 6.372, 16.581], [5.845, 10.197, 15.456], [8.133, 10.27, 15.507], [4.942, 3.083, 15.332], [7.036, 3.504, 16.012], [1.073, 4.699, 12.371], [9.704, 10.281, 18.653], [4.294, 9.953, 16.365], [7.306, 8.588, 17.237], [0.638, 9.16, 18.928], [7.162, 10.74, 19.198], [2.447, 8.764, 21.199], [-0.28, 9.065, 20.779], [7.96, 8.212, 14.632], [5.101, 7.273, 15.844], [-0.031, 5.02, 20.41], [0.705, 8.569, 17.118], [7.448, 6.799, 12.431], [2.762, 5.379, 21.025], [9.351, 8.337, 12.737]]}, "run_times": ["melt and quench of 2 cells with the learned potential PET-MAD, 64 runs (171 atoms): 2,318 to 5,538 s each on 4 vCPUs (AMD EPYC, Intel Xeon).", "r²SCAN relaxation, 128 runs (171 atoms): 137 to 704 s each on 16 vCPUs (AMD EPYC, Intel Xeon).", "HSE06 single point, 4 runs (171 atoms): 494 to 1,164 s each on 16 vCPUs (AMD EPYC, Intel Xeon)."]}